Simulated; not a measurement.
{"formula": "YAgOS", "space_group": "Pcca", "property": "spin–orbit splittings at the band edges", "method": {"name": "r²SCAN with spin–orbit coupling", "program": "dft", "known_error": "In our tests on 11 semiconductors with no atom heavier than tellurium, r²SCAN's split-off energies were typically 5% under the measured ones (in Carrier and Wei, arXiv:cond-mat/0403409), while its gaps are usually too narrow, and its spin splittings have had only one test against measurement (Sakano et al., arXiv:1205.3005)."}, "notes": ["The bands, and so the gap, were made self-consistent with spin–orbit coupling, with no atom moved.", "The crystal has an inversion, which with time reversal keeps every level twofold, so no band's spins are split.", "Coordinates of k are in the reciprocal axes of the conventional cell.", "The remaining notes are on the crystal's structure and ground state.", "r²SCAN puts Cu's and Ag's filled d levels too high, so such a compound's gap is typically 0.6 to 1.1 eV too narrow, and can close."], "structure": {"cell": {"a": 5.407, "b": 9.302, "c": 5.518}, "sites": [["Ag", "4d", 0.25, 0, 0.1329], ["Y", "4c", 0, 0.3796, 0.25], ["O", "4e", 0.25, 0.5, 0.001], ["S", "4c", 0, 0.787, 0.25]], "relaxed_in": "r²SCAN", "starting_structure": "a calculated one from the Open Quantum Materials Database"}, "values": {"r²SCAN_gap_without_the_coupling_eV": 2.62, "r²SCAN_gap_with_the_coupling_eV": 2.61, "valence_top_at": "zone-boundary point k = (0, 0.5, 0)", "conduction_bottom_at": "Γ", "valence_spin_splitting_meV": 0, "valence_spin_splitting_coefficient_α_eV_Å": 0, "conduction_spin_splitting_meV": 0, "conduction_spin_splitting_coefficient_α_eV_Å": 0}, "ground_state": {"method": "r²SCAN", "program": "dft", "energy_above_hull_meV_per_atom": 52, "magnetic_order": "none"}, "notes_on_the_results": {"notes": ["Without the coupling, neither edge is a threefold level that lies clear of the other bands, so no split-off energy is given."]}, "run_times": {"this_property": ["r²SCAN+SOC single point with band energies (16 atoms, 36 k-points, with a search for the band edges over many further k-points): 12 s on 16 vCPUs (AMD EPYC)."]}}